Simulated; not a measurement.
{"formula": "C6H4Cl2N2NiO", "space_group": "P2/c", "property": "Bader charges", "method": {"name": "r²SCAN+rVV10, with Bader's analysis of the density", "program": "our DFT code", "known_error": "In our tests on over 100 crystals, our DFT code's and VASP's mean charges of an element differed by 0.01 e in the median, and by about 0.3 e at most, in perchlorates, where our DFT code's match a calculation with all the electrons."}, "notes": ["Sites are numbered by element in the order of the structure's list, and are given only where an element's atoms differ by 0.05 e or more.", "A Bader charge is not an oxidation state: in a salt it's usually smaller, and in an alloy it also counts how the atoms share the space.", "Our own script averages the atoms' charges, and gives any maximum of the density on a bond between two like atoms of a non-metal or metalloid to those atoms.", "The remaining notes are on the crystal's structure and ground state.", "Without a U, the gap in r²SCAN+rVV10 of a compound with moments on an open d shell can be several times too narrow.", "r²SCAN+rVV10 can choose the wrong magnetic order, or give one to a crystal that really has none."], "values": {"mean_charges_e": {"Ni": 1.19, "C": 0.17, "O": -0.3, "N": -0.56, "H": 0.11, "Cl": -0.63}, "charges_of_unlike_sites_e": {"C1": 0.51, "C2": -0.01, "C3": 0.02}, "mean_basin_volumes_Å3": {"Ni": 9.6, "C": 10.0, "O": 11.7, "N": 10.8, "H": 5.7, "Cl": 27.8}}, "structure": {"cell": {"a": 3.496, "b": 8.856, "c": 11.833, "beta": 95.26}, "sites": [["Ni", "2a", 0, 0, 0], ["C", "4g", 0.0283, 0.249, 0.1908], ["C", "4g", 0.0378, 0.4847, 0.6917], ["C", "4g", 0.0674, 0.3854, 0.131], ["O", "2e", 0, 0.02, 0.25], ["N", "4g", 0.0391, 0.1066, 0.157], ["H", "4g", 0.072, 0.3763, 0.6514], ["H", "4g", 0.1258, 0.3835, 0.043], ["Cl", "4g", 0.4848, 0.1646, 0.9375]], "relaxed_in": "r²SCAN+rVV10", "starting_structure": "a measured one from the Crystallography Open Database"}, "ground_state": {"method": "r²SCAN+rVV10", "program": "our DFT code", "energy_above_hull_meV_per_atom": 385, "magnetic_order": "antiferromagnetic"}, "run_times": {"this_property": ["Our DFT code, r²SCAN+rVV10 single point with Bader charges (32 atoms, 120 k-points, spin-polarised): 84 s on 16 vCPUs (AMD EPYC)."]}}